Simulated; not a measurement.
{"formula": "MgZrN2", "space_group": "Pnma", "property": "spin–orbit splittings at the band edges", "method": {"name": "r²SCAN with spin–orbit coupling", "program": "dft", "known_error": "In our tests on 11 semiconductors with no atom heavier than tellurium, r²SCAN's split-off energies were typically 5% under the measured ones (in Carrier and Wei, arXiv:cond-mat/0403409), while its gaps are usually too narrow, and its spin splittings have had only one test against measurement (Sakano et al., arXiv:1205.3005)."}, "notes": ["The bands, and so the gap, were made self-consistent with spin–orbit coupling, with no atom moved.", "The crystal has an inversion, which with time reversal keeps every level twofold, so no band's spins are split.", "Coordinates of k are in the reciprocal axes of the conventional cell.", "The remaining notes are on the crystal's structure and ground state.", "The gap in r²SCAN is typically 20 to 30% too narrow, by our tests."], "caution": "The crystal's structure or ground state is in some doubt; see the notes after the results.", "values": {"r²SCAN_gap_without_the_coupling_eV": 1.79, "r²SCAN_gap_with_the_coupling_eV": 1.79, "valence_top_at": "Γ", "conduction_bottom_at": "near k = (0, 0, 0.21)", "valence_spin_splitting_meV": 0, "valence_spin_splitting_coefficient_α_eV_Å": 0, "conduction_spin_splitting_meV": 0, "conduction_spin_splitting_coefficient_α_eV_Å": 0}, "structure": {"cell": {"a": 6.426, "b": 4.468, "c": 7.4}, "sites": [["Mg", "4c", 0.0786, 0.25, 0.119], ["Zr", "4c", 0.0893, 0.25, 0.6308], ["N", "4c", 0.4172, 0.25, 0.6302], ["N", "4c", 0.4194, 0.25, 0.1154]], "relaxed_in": "r²SCAN", "starting_structure": "a calculated one from the Materials Project"}, "ground_state": {"method": "r²SCAN", "program": "dft", "energy_above_hull_meV_per_atom": 41, "magnetic_order": "none"}, "notes_on_the_results": {"notes": ["Without the coupling, neither edge is a threefold level that lies clear of the other bands, so no split-off energy is given.", "The remaining notes are on the crystal's structure and ground state.", "The crystal lies 41 meV per atom above another structure of this formula, one from the Materials Project in space group I4_1/amd."]}, "run_times": {"this_property": ["r²SCAN+SOC single point with band energies (16 atoms, 54 k-points, with a search for the band edges over many further k-points): 10 s on 16 vCPUs (Intel Xeon)."]}}